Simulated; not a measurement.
{"formula": "Y5PdIn2", "space_group": "Pbam", "property": "relaxed structure and formation energy", "method": {"name": "r²SCAN", "program": "dft", "known_error": "On alloys and other crystals with few anions or none in our tests, it missed measured formation enthalpies by 0.05 eV per atom and volumes by 1.5% on average. Its competing phases and elements may have used any of our builds. Put on one zero, their energies agreed within 0.13 meV per atom in nine of ten, but about one magnetic run in fifty ended in another state."}, "notes": ["The hull is built from a list of measured and predicted phases of these elements, in the same method. Most of those were relaxed by a learned potential and then loosely by DFT, which in a few left the potential's cell as it was.", "In our tests the cohesive energies of 22 transition metals missed by 0.4 eV per atom on average, and a compound carries its elements' errors in proportion.", "The states at the Fermi level are averaged over about 0.1 eV.", "A label such as Y1 counts that element's sites, in the structure's order.", "The formation energy is relative to hcp Y (ferromagnetic in r²SCAN, unlike the real metal; the moments lower that metal by about 40 meV per Y atom), fcc Pd (ferromagnetic in r²SCAN, unlike the real metal; the moments lower that metal by about 10 meV per Pd atom) and tetragonal In.", "Our list of phases has no other structure of this formula, so none was compared."], "structure": {"cell": {"a": 7.2, "b": 12.627, "c": 4.837}, "sites": [["Y", "2a", 0, 0, 0], ["Y", "4g", 0.124, 0.2862, 0], ["Y", "4h", 0.1817, 0.5846, 0.5], ["Pd", "2c", 0, 0.5, 0], ["In", "4h", 0.1059, 0.8396, 0.5]], "relaxed_in": "r²SCAN", "before_relaxation": {"source": "a guess, made by putting other elements into a known structure and scaling its cell", "space_group": "Pbam", "cell": {"a": 6.813, "b": 12.784, "c": 5.01}, "sites": [["Y", "2a", 0, 0, 0], ["Y", "4g", 0.1111, 0.2863, 0], ["Y", "4h", 0.1697, 0.5881, 0.5], ["Pd", "2c", 0, 0.5, 0], ["In", "4h", 0.1222, 0.8458, 0.5]]}}, "values": {"formation_energy_eV_per_atom": -0.572, "energy_above_hull_meV_per_atom": 40, "cohesive_energy_eV_per_atom": 4.26, "band_gap_eV": 0.0, "states_at_fermi_level_per_eV_per_atom": 0.72, "unenhanced_sommerfeld_coefficient_mJ_per_K2_per_mol_of_atoms": 1.71, "density_g_per_cm3": 5.9, "volume_Å3_per_atom": 27.48, "magnetic_order": "none", "dimensions_of_bonding": 3, "is_polar": false, "nearest_neighbours_Å": {"Y–Pd": 2.84, "Y–In": 3.18}, "neighbours": {"Y1": "4 In at 3.25 Å, 8 Y (4 at 3.50, 2 at 3.72 and 2 at 3.82 Å) and 2 Pd at 3.60 Å", "Y2": "1 Pd at 2.84 Å, 4 In (2 at 3.18 and 2 at 3.33 Å) and 8 Y at 3.65 to 3.82 Å", "Y3": "2 Pd at 2.95 Å, 3 In (1 at 3.20, 1 at 3.27 and 1 at 3.45 Å) and 7 Y at 3.38 to 3.78 Å", "Pd": "8 Y (2 at 2.84, 4 at 2.95 and 2 at 3.60 Å) [distorted cube]", "In": "9 Y at 3.18 to 3.45 Å"}, "lowest_mixture_of_other_formulas": [{"formula": "Y8PdIn3", "space_group": "P6_3mc", "share_of_atoms": 0.6, "formation_energy_eV_per_atom": -0.543, "structure_is_from": "our own calculations"}, {"formula": "Y3In2", "space_group": "I4/mcm", "share_of_atoms": 0.25, "formation_energy_eV_per_atom": -0.592, "structure_is_by_analogy": true}, {"formula": "YPd", "space_group": "Cmcm", "share_of_atoms": 0.15, "formation_energy_eV_per_atom": -0.921, "structure_is_from": "the Materials Project"}], "energy_above_that_mixture_meV_per_atom": 40}, "notes_on_the_results": {"notes": ["DFT reaches this structure both by itself and after a learned potential has taken the relaxation's first steps. No distortion of lower symmetry was looked for, except any that an order of spins or orbitals brings, so the crystal may be unstable against one.", "No lower state came from starting with parallel or opposed spins."]}, "run_times": {"relaxation_and_ground_state": ["The learned potential PET-MAD, first guess at the structure, which DFT may not use (16 atoms): 13 s on 4 vCPUs (AMD EPYC).", "r²SCAN single point, 3 runs (16 atoms): from 22 s (80 k-points, light settings) to 75 s (24 k-points, spin-polarised) on 4 vCPUs (Intel Xeon), summing to 2.4 min.", "r²SCAN single point, 12 runs (16 atoms): from 10 s to 70 s (both of those: 80 k-points, spin-polarised, light settings) on 16 vCPUs, summing to 6.2 min.", "r²SCAN relaxation, 3 runs (16 atoms, 6 steps): from 12 s (108 k-points) to 67 s (40 k-points, spin-polarised) on 16 vCPUs, summing to 2.2 min.", "r²SCAN single point with band energies (16 atoms, 96 k-points, bands at 127 k-points): 27 s on 16 vCPUs (Intel Xeon).", "Together these used 2.6 vCPU-hours."]}}